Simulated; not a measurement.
{"formula": "Lu3Ir2Ge3", "space_group": "Cmcm", "property": "electric field gradients and quadrupole couplings", "method": {"name": "r²SCAN", "program": "dft", "known_error": "These runs use's own PAW data, which differ from the ground state's."}, "notes": ["The gradients are for atoms at rest. Vzz is the tensor's principal value of largest size. A coupling is the size of eQVzz/h, for the isotope's tabulated quadrupole moment Q (Stone, IAEA, INDC(NDS)-0833, 2021). A site's number counts its element's sites in the structure's order.", "Spin–orbit coupling is left out, which can move the gradients at and beside Lu and Ir. In our tests it moved some heavy elements' by next to nothing, and Bi's in Bi₂Se₃ by over half."], "caution": "Some of these results are doubtful; see the notes after them.", "values": {"sites": {"Lu1": {"Vzz_1e21_V_per_m2": 14.0, "asymmetry": 0.28, "isotope": "175Lu", "quadrupole_coupling_size_MHz": 1183, "highest_NQR_line_MHz": 252}, "Lu2": {"Vzz_1e21_V_per_m2": -13.9, "asymmetry": 0.09, "isotope": "175Lu", "quadrupole_coupling_size_MHz": 1175, "highest_NQR_line_MHz": 252}, "Ir": {"Vzz_1e21_V_per_m2": 26.4, "asymmetry": 0.05, "Vzz_axis": "towards a neighbouring Ge", "isotope": "191Ir", "quadrupole_coupling_size_MHz": 521, "highest_NQR_line_MHz": 260}, "Ge1": {"Vzz_1e21_V_per_m2": 2.33, "asymmetry": 0.56, "isotope": "73Ge", "quadrupole_coupling_size_MHz": 11.0, "highest_NQR_line_MHz": 1.79}, "Ge2": {"Vzz_1e21_V_per_m2": 9.85, "asymmetry": 0.98, "isotope": "73Ge", "quadrupole_coupling_size_MHz": 46.7, "highest_NQR_line_MHz": 7.14}}}, "structure": {"cell": {"a": 4.254, "b": 10.221, "c": 14.01}, "sites": [["Lu", "4c", 0, 0.1432, 0.25], ["Lu", "8f", 0, 0.4155, 0.1104], ["Ir", "8f", 0, 0.3, 0.6026], ["Ge", "4c", 0, 0.8474, 0.25], ["Ge", "8f", 0, 0.122, 0.0352]], "relaxed_in": "r²SCAN", "starting_structure": "a measured one from the Crystallography Open Database"}, "ground_state": {"method": "r²SCAN", "program": "dft", "energy_above_hull_meV_per_atom": 2, "magnetic_order": "none"}, "notes_on_the_results": {"notes": ["Among the atoms of Ir, Vzz lies along 2 different directions.", "By Löwdin's projections in the DFT code, Ir's d orbitals hold 8.09 electrons, and dxy + dx²−y² − (dxz + dyz)/2 − dz² is −0.04, with z along the axis of Vzz. These counts move charge from anions to cations, so they compare only between sites with like neighbours, and to about 0.03 electron. A positive imbalance makes Vzz more positive, but uneven p orbitals, which aren't counted, often outweigh it.", "The gradient at Ir is less sure than the known error says.", "At Lu1, Lu2, Ge1 and Ge2, a coarser mesh of k-points may change the gradient by up to a quarter, or by 0.04 × 10²¹ V/m² where it is small.", "Where the asymmetry is near 1, Vzz's sign and axis say little."]}, "run_times": {"this_property": ["r²SCAN single point with electric field gradients (16 atoms, 768 k-points): 43 s on 16 vCPUs (Intel Xeon).", "r²SCAN single point with electric field gradients on a coarser k-mesh as a check (16 atoms, 288 k-points): 3.9 min on 4 vCPUs (Intel Xeon).", "r²SCAN single point (16 atoms, 288 k-points): 33 s on 16 vCPUs (AMD EPYC).", "Together these used 36 vCPU-minutes."]}}